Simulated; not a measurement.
{"material": "Hf0.5Zr0.5O2 with Al on 12.5% of the cation sites and compensating vacancies on 3.12% of the O sites, as a (111) film at +2% biaxial strain", "series": ["Hf0.5Zr0.5O2 with 2n Al on cation sites and n anion vacancies, in a cell of 32 formula units, as a (111) film at +2% strain: the number n changes", "Hf0.5Zr0.5O2 with 4 Al on cation sites and 2 anion vacancies, in a cell of 32 formula units, as a (111) film: the strain changes", "Fluorite oxides with 4 Al on cation sites and 2 anion vacancies, in a cell of 32 formula units, as a (111) film at +2% strain: the host changes", "Hf0.5Zr0.5O2 with 4 X on cation sites and 2 anion vacancies, in a cell of 32 formula units, as a (111) film at +2% strain: the element X changes"], "method": "Plane-wave PAW DFT in our DFT code, with static nuclei, in a neutral periodic cell of 32 formula units, Hf14Zr14Al4O62. Structures were searched with the learned potential PET-MAD, which also proposed the steps, and relaxed on r²SCAN+rVV10's forces at the k-point (¼, ¼, ¼). Values in r²SCAN, PBEsol and LDA are each relaxed again in that functional, on its own lattice, and HSE06's are single points on the r²SCAN+rVV10 structures. Energies, gaps and charges are taken on four k-points that include Γ, after a search for lower electronic states, which also tries spin in the main method, and in the others if the gap is narrow. A gap is between the last filled and the first empty level there, a defect's included. The smooth cutoff is centred at 570 eV, or 510 eV in HSE06. The film is a bulk cell with no surfaces, whose plane is held at this strain from the same composition's stress-free polar phase (positive is tensile). It can stretch and shear out of that plane. The polar phase's long axis is a, its polar and spacer layers alternate along b, and its polar axis is c. Space groups are those of the pure oxides. Each phase was tested for a plateau by relaxing its atoms further, towards 0.001 eV/Å, and then its cell if they moved, and any fall of over 0.5 meV per formula unit was kept. The cations are in one fixed quasi-random arrangement. Coordinations are Hoppe's effective ones, with their weighted bond lengths. PET-MAD tried each compensating vacancy or guest anion on each site in turn, separately in each stress-free phase. With several such vacancies that reaches only a few of their arrangements, so a phase's lowest one may lie several to tens of meV per formula unit under the one that is given. The search for the tetragonal phase leans against forms in which Hf and Zr lose their eighth bond, and of two searches for a sevenfold phase, one that keeps it whole is preferred to one that half collapses. Each rival phase is clamped to the same plane, in the lowest of the orientations that fit it best. The polar phase has the film's named orientation, and is listed again in its own lowest one, which is the fair match for its rivals. Lattices are in the first one's axes. The orientations that are tried follow the pure phase's shape and symmetry, so with dopants or vacancies an untried one can lie lower. The other methods keep the main one's orientations, which needn't be their lowest, as the functionals differ in how far they favour a denser one. A phase that wasn't found may last in an orientation that fits less well. Two cells' levels are lined up by the mean electrostatic potential at their O atoms. There is no vibrational, surface or interface energy.", "known_errors": ["The checks against measurements give mean differences, for r²SCAN+rVV10 unless another method is named. Our marks were set beforehand. A value's is in brackets, and changes between compositions or stresses have to be within 50% of their size, with 80% going the right way.", "The polar phase's lattice constants, against measured ones of HfO2 with Ce, Y or Zr and of ZrO2: 0.6% off on 16 values (mark 1%). This met our marks.", "The HSE06 gap, against a film of Hf0.5Zr0.5O2: 6% too high on 1 value (mark 10%). This met our marks.", "The tetragonal phase's energy over the monoclinic's at 0 K, against the heats of that change in hot HfO2 and ZrO2: 28% too high on 2 values (mark 30%); the change is 98% off. This missed our marks.", "Whether the dopants with which one lab found a high remanent polarisation (Y, La, Sr, Ba, Nd, Sm and Er) favour polar over monoclinic HfO2, at 6.25%, more than those with a low one (Al, Ga, In, Mg, Co and Ni): 42 of 42 pairs go the right way. This met our marks. The order within either group wasn't tested.", "Which way HfO2's phases move with more Y, Sr, Ba, Mg or Ce, against experiment: 5 of 6 go the right way. This met our marks. The wrong one is Mg's.", "Other dopants weren't checked, nor the effects of vacancies or strain.", "VASP's r²SCAN+rVV10 differs by 6% on 23 energies (of 36 meV per formula unit on average).", "In undoped crystals, on 33 energies (of 47 meV per formula unit on average), the differences from the RPA are 6% for r²SCAN+rVV10, 33% for r²SCAN, 13% for PBEsol, 35% for LDA and 50% for HSE06.", "A doped cell's stress-free phases are searched twice, the second time harder. So a lower form may remain.", "Another quasi-random arrangement of the dopants changed 84 energies between phases by 24% on average, and 28 meV per formula unit at most."], "doubts": ["Some of these results are doubtful; see the notes after them."], "energy_over_the_monoclinic_phase_meV_per_formula_unit": {"antipolar orthorhombic (Pbca)": {"r²SCAN+rVV10": 38.7, "PBEsol": 42.0, "HSE06": 37.9, "methods_agree_on_the_sign": "yes among these, but there is no value in r²SCAN and LDA"}, "tetragonal (P4₂/nmc)": {"r²SCAN+rVV10": -33.0, "PBEsol": -22.4, "HSE06": -37.0, "methods_agree_on_the_sign": "yes among these, but there is no value in r²SCAN and LDA"}}, "lowest_of_these": {"r²SCAN+rVV10": "tetragonal", "PBEsol": "tetragonal", "HSE06": "tetragonal"}, "phases": {"polar orthorhombic (Pca2₁)": {"search": "PET-MAD relaxed 1 start, of which 0 kept this phase, and r²SCAN+rVV10 refined 1.", "not_found": "In r²SCAN+rVV10 it relaxed to a structure nearer to the tetragonal phase. It ended 0.37 Å rms from the pure tetragonal phase, with 2 atoms over 0.7 Å from its sites, and 33% of the way to the polar phase. That end lies at -14.3 meV per formula unit from the monoclinic phase."}, "monoclinic (P2₁/c)": {"search": "PET-MAD relaxed 19 starts, of which 19 kept this phase, and r²SCAN+rVV10 refined 4.", "r²SCAN+rVV10": {"a_b_c_A": [5.1, 5.311, 4.9], "angles_deg": [90.1, 95.5, 90.2], "volume_per_cation_site_A3": 33.03, "by_element": {"Al": {"coordination": 5.3, "bond_A": 1.908, "bader_charge_e": 2.59}, "Hf": {"coordination": 6.4, "bond_A": 2.111, "bader_charge_e": 2.71}, "Zr": {"coordination": 6.5, "bond_A": 2.133, "bader_charge_e": 2.67}, "O": {"coordination": 3.2, "bond_A": 2.087, "bader_charge_e": -1.38}}, "mean_stress_in_the_plane_GPa": 0.3}, "PBEsol": {"a_b_c_A": [5.094, 5.31, 4.891], "angles_deg": [90.2, 95.5, 90.1]}, "gap_eV": {"r²SCAN+rVV10": 4.0, "PBEsol": 3.49, "HSE06": 5.05}, "lowest_sites_found": [{"what": "anion vacancy", "bonded_sites": ["Al", "Hf", "Hf", "Zr"], "nearest_dopant_A": 2.3, "nearest_vacancy_A": 5.4}, {"what": "anion vacancy", "bonded_sites": ["Al", "Hf", "Zr"], "nearest_dopant_A": 2.1, "nearest_vacancy_A": 5.4}]}, "antipolar orthorhombic (Pbca)": {"search": "PET-MAD relaxed 30 starts, of which 30 kept this phase, and r²SCAN+rVV10 refined 4.", "r²SCAN+rVV10": {"a_b_c_A": [5.228, 5.01, 5.097], "angles_deg": [91.4, 91.6, 92.2], "volume_per_cation_site_A3": 33.33, "by_element": {"Al": {"coordination": 5.0, "bond_A": 1.907, "bader_charge_e": 2.59}, "Hf": {"coordination": 6.4, "bond_A": 2.125, "bader_charge_e": 2.72}, "Zr": {"coordination": 6.7, "bond_A": 2.151, "bader_charge_e": 2.69}, "O": {"coordination": 3.2, "bond_A": 2.102, "bader_charge_e": -1.39}}, "mean_stress_in_the_plane_GPa": 5.2}, "PBEsol": {"a_b_c_A": [5.22, 5.008, 5.09], "angles_deg": [91.4, 91.6, 92.1]}, "gap_eV": {"r²SCAN+rVV10": 4.27, "PBEsol": 3.78, "HSE06": 5.39}, "lowest_sites_found": [{"what": "anion vacancy", "bonded_sites": ["Al", "Hf", "Hf"], "nearest_dopant_A": 2.2, "nearest_vacancy_A": 2.8}, {"what": "anion vacancy", "bonded_sites": ["Al", "Al", "Hf", "Hf"], "nearest_dopant_A": 2.1, "nearest_vacancy_A": 2.8}]}, "tetragonal (P4₂/nmc)": {"search": "PET-MAD relaxed 19 starts, of which 19 kept this phase, and r²SCAN+rVV10 refined 3.", "r²SCAN+rVV10": {"a_b_c_A": [5.212, 5.059, 5.082], "angles_deg": [91.0, 91.9, 91.8], "volume_per_cation_site_A3": 33.46, "by_element": {"Al": {"coordination": 4.4, "bond_A": 1.839, "bader_charge_e": 2.58}, "Hf": {"coordination": 6.3, "bond_A": 2.121, "bader_charge_e": 2.73}, "Zr": {"coordination": 6.6, "bond_A": 2.153, "bader_charge_e": 2.69}, "O": {"coordination": 3.0, "bond_A": 2.086, "bader_charge_e": -1.39}}, "mean_stress_in_the_plane_GPa": 5.0, "rms_shift_from_the_pure_phase_A": 0.4, "share_of_Hf_and_Zr_with_eight_bonds_of_those_that_vacancies_allow": 0.43}, "PBEsol": {"a_b_c_A": [5.201, 5.051, 5.065], "angles_deg": [91.2, 92.1, 91.9]}, "gap_eV": {"r²SCAN+rVV10": 4.33, "PBEsol": 3.83, "HSE06": 5.48}, "lowest_sites_found": [{"what": "anion vacancy", "bonded_sites": ["Al", "Al", "Hf", "Zr"], "nearest_dopant_A": 2.0, "nearest_vacancy_A": 3.3}, {"what": "anion vacancy", "bonded_sites": ["Al", "Hf", "Hf", "Zr"], "nearest_dopant_A": 2.1, "nearest_vacancy_A": 3.3}]}, "best-oriented polar": {"search": "PET-MAD relaxed 5 starts, of which 0 kept this phase, and r²SCAN+rVV10 refined 1.", "not_found": "In r²SCAN+rVV10 it relaxed to a structure nearer to the tetragonal phase. It ended 0.37 Å rms from the pure tetragonal phase, with 1 atom over 0.7 Å from its sites, and 32% of the way to the polar phase. That end lies at -14.4 meV per formula unit from the monoclinic phase."}, "non-polar orthorhombic (Pbcn)": {"not_found": "It wasn't found without stress, so it wasn't tried as a film."}}, "r²SCAN+rVV10_structure_of_the_polar_start's_end": {"cell_A": [[10.44, -0.163, -0.085], [-0.225, 10.03, -0.085], [-0.225, -0.163, 10.182]], "fractional_positions": {"Al": "0.0296 0.9777 0.0277; 0.2231 0.5008 0.2602; 0.5020 0.5057 0.5321; 0.4397 0.7640 0.7270", "Hf": "0.0327 0.0095 0.5082; 0.9804 0.2568 0.7382; 0.0050 0.5134 0.4951; 0.9830 0.7635 0.2784; 0.2605 0.2624 0.5074; 0.2627 0.7291 0.4741; 0.4971 0.2763 0.2827; 0.4819 0.2762 0.7840; 0.5296 0.5239 0.0140; 0.5122 0.7295 0.2776; 0.7113 0.9825 0.7664; 0.7639 0.2201 0.9830; 0.7617 0.2211 0.4886; 0.7677 0.7460 0.0114", "Zr": "0.9888 0.2273 0.2327; 0.0164 0.5056 0.0102; 0.9910 0.7665 0.7730; 0.2507 0.0041 0.2525; 0.2605 0.0022 0.7553; 0.2618 0.2764 0.0378; 0.2288 0.5092 0.7495; 0.2655 0.7443 0.9970; 0.4909 0.0079 0.0159; 0.4965 0.0010 0.5103; 0.7195 0.9976 0.2433; 0.7629 0.4796 0.2570; 0.7575 0.4867 0.7771; 0.7558 0.7511 0.5172", "O": "0.1417 0.1189 0.1063; 0.1133 0.1403 0.3730; 0.1539 0.1450 0.6470; 0.0996 0.3763 0.1509; 0.1767 0.4089 0.4118; 0.0751 0.3991 0.6414; 0.1406 0.3615 0.8886; 0.1818 0.6027 0.1113; 0.1044 0.6278 0.3600; 0.1436 0.6408 0.6156; 0.1106 0.6327 0.8761; 0.0867 0.8772 0.1573; 0.1539 0.8830 0.3962; 0.0883 0.9002 0.6610; 0.1501 0.9128 0.9034; 0.3978 0.1446 0.1476; 0.3540 0.1199 0.3998; 0.4136 0.1219 0.6506; 0.3381 0.1450 0.8935; 0.3386 0.3831 0.1946; 0.4287 0.3655 0.4465; 0.3291 0.3606 0.6770; 0.3983 0.3938 0.9263; 0.4267 0.6649 0.0959; 0.3491 0.6169 0.3367; 0.3982 0.6254 0.6024; 0.3564 0.6485 0.8422; 0.3289 0.9055 0.1047; 0.3985 0.8650 0.3725; 0.3365 0.8698 0.6194; 0.4080 0.8898 0.8593; 0.6467 0.1328 0.1158; 0.5979 0.1187 0.3724; 0.6602 0.0969 0.6092; 0.5940 0.1251 0.8661; 0.5886 0.4008 0.1585; 0.6694 0.3624 0.3867; 0.5811 0.4314 0.6694; 0.6473 0.3677 0.9034; 0.6647 0.6366 0.1568; 0.5999 0.6186 0.4374; 0.6335 0.6282 0.8856; 0.5627 0.8911 0.1631; 0.6509 0.8698 0.3970; 0.5817 0.8431 0.6545; 0.6664 0.8985 0.9382; 0.9039 0.0966 0.0900; 0.8544 0.1158 0.3476; 0.9134 0.1315 0.5903; 0.8539 0.1189 0.8366; 0.8441 0.3467 0.1307; 0.9167 0.3676 0.3783; 0.8249 0.3479 0.6437; 0.8945 0.3702 0.8843; 0.9174 0.6107 0.1457; 0.8529 0.6216 0.3904; 0.8785 0.6128 0.6408; 0.8719 0.6190 0.8962; 0.8280 0.8479 0.1830; 0.9075 0.8633 0.4372; 0.8311 0.8551 0.6836; 0.9197 0.8629 0.9354"}}, "notes_on_the_results": {"doubts": ["In r²SCAN the stress-free polar phase wasn't kept, so it has no film.", "In LDA the stress-free polar phase wasn't kept, so it has no film.", "The cell that is listed as tetragonal is so only on average. It has distorted with the cell's own period, and only 43% of the Hf and Zr that could have eight bonds keep them. An undistorted tetragonal phase would lie higher."]}, "run_times": ["one phase's search with PET-MAD, and its r²SCAN+rVV10 relaxations in our DFT code, 5 runs (94 atoms): 1,243 to 3,350 s each on 4 vCPUs (AMD EPYC).", "one phase's search with PET-MAD, and its r²SCAN+rVV10 relaxations in our DFT code, 5 runs (94 atoms): 2,307 to 5,632 s each on 8 vCPUs (AMD EPYC).", "tighter r²SCAN+rVV10 relaxations of the phases in our DFT code, 4 runs (94 atoms): 70 to 133 s each on 8 vCPUs (AMD EPYC, AMD EPYC 9755).", "one phase's r²SCAN+rVV10 relaxations in our DFT code as a clamped film, with starts and steps from PET-MAD, 5 runs (94 atoms): 318 to 1,616 s each on 8 vCPUs (AMD EPYC 9755, Intel Xeon).", "r²SCAN+rVV10 single points in our DFT code, with a search for lower electronic states and Bader charges (94 atoms): 959 s on 8 vCPUs (AMD EPYC 9755).", "the phases, bands and saddle relaxed again in r²SCAN, in our DFT code, with steps from PET-MAD (94 atoms): 163 s on 8 vCPUs (AMD EPYC 9755).", "the phases, bands and saddle relaxed again in PBEsol, in our DFT code, with steps from PET-MAD (94 atoms): 233 s on 8 vCPUs (AMD EPYC 9755).", "tighter PBEsol relaxations of the phases in our DFT code (94 atoms): 136 s on 8 vCPUs (AMD EPYC 9755).", "PBEsol single points in our DFT code, with a search for lower electronic states (94 atoms): 62 s on 8 vCPUs (AMD EPYC 9755).", "the phases, bands and saddle relaxed again in LDA, in our DFT code, with steps from PET-MAD (94 atoms): 229 s on 8 vCPUs (AMD EPYC 9755).", "HSE06 single points in our DFT code, with a search for lower electronic states (94 atoms): 27 s on one H100."]}